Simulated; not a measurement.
{"formula": "CaPd6Si4", "space_group": "P-6m2", "property": "plasma frequency and Fermi velocity", "method": {"name": "r²SCAN", "program": "The DFT code and BoltzTraP2 26.3.1", "known_error": "In our tests on 28 metals, its plasma frequencies missed the measured ones by 13% in the median and were mostly too high, most of all in the magnets Fe and FeSn, at 1.7 and 2.6 times the measured."}, "notes": ["BoltzTraP2 interpolated the bands from 666 irreducible k-points. The sums over the Fermi surface are at 300 K, without spin–orbit coupling. The plasma frequency is Drude's, unscreened. All electrons are taken to have one mean free path λ, which isn't calculated. Correlations that make electrons heavier are left out."], "structure": {"cell": {"a": 7.125, "c": 3.837}, "sites": [["Ca", "1a", 0, 0, 0], ["Pd", "3j", 0.5341, 0.4659, 0], ["Pd", "3k", 0.1992, 0.8008, 0.5], ["Si", "1c", "1/3", "2/3", 0], ["Si", "3k", 0.8068, 0.1932, 0.5]], "relaxed_in": "r²SCAN", "starting_structure": "a calculated one from the Alexandria database"}, "values": {"plasma_frequency_eV": 3.73, "rms_fermi_velocity_1e5_m_per_s": 5.59, "resistivity_times_mean_free_path_1e-16_ohm_m2": 21.0, "lowest_plasma_frequency_eV": 3.51, "highest_plasma_frequency_eV": 4.13, "resistivity_times_mean_free_path_along_best_axis_1e-16_ohm_m2": 16.8, "resistivity_times_mean_free_path_along_worst_axis_1e-16_ohm_m2": 24.1}, "ground_state": {"method": "r²SCAN", "program": "dft", "energy_above_hull_meV_per_atom": 0, "magnetic_order": "none"}, "notes_on_the_results": {"notes": ["The plasma frequency is 3.51 eV in the ab plane and 4.13 along c, with a root mean square of 3.73. On their own k-mesh, these sums have 0.26 states per eV and atom at the Fermi level.", "The resistivity times λ is 24.1 × 10⁻¹⁶ Ω m² in the ab plane and 16.8 along c, with a harmonic mean of 21.0."]}, "run_times": {"this_property": ["r²SCAN single point with band energies (11 atoms, 360 k-points, bands at 56 k-points): 45 s on 4 vCPUs (AMD EPYC).", "r²SCAN single point with band energies, 6 runs (11 atoms, 360 k-points): from 11 s (bands at 273 k-points) to 29 s (bands at 666 k-points) on 16 vCPUs (AMD EPYC), summing to 2.0 min.", "BoltzTraP2, band interpolation and Boltzmann transport, 4 runs (11 atoms): from 6 s (6 bands, 56 irreducible k-points) to 12 s (7 bands, 666 irreducible k-points) on 4 vCPUs (AMD EPYC), summing to 35 s.", "Together these used 37 vCPU-minutes."]}}